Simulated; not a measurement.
{"formula": "CsRbNbI6", "space_group": "C2", "property": "magnetic ground state among collinear orders", "method": {"name": "r²SCAN+rVV10", "program": "dft", "known_error": "On insulators without a U in our tests, it told rightly whether a magnet has a net moment or is an antiferromagnet in 124 of 135, missed measured ordered moments by 0.4 μB on average, and gave an order to 9 of 22 that really have none. Its competing phases and elements may have used any of our builds. Put on one zero, their energies agreed within 0.13 meV per atom in nine of ten, but about one magnetic run in fifty ended in another state."}, "notes": ["The moments are spins alone, and a site's is that within a sphere whose radius is about 0.4 of its atom's shortest bond. That holds only a third to three quarters of a 4d or 5d ion's spin.", "The values with spin–orbit coupling rest on a further run, with no atom moved and the spins started along c. All the others leave it out.", "Without a U, the gap in r²SCAN+rVV10 of a compound with moments on an open d shell can be several times too narrow."], "caution": "Some of these results are doubtful; see the notes after them.", "values": {"magnetic_order": "ferromagnetic", "kind_of_order_is_decided_in_this_method": false, "net_moment_μB_per_formula_unit": 1.0, "magnetisation_T": 0.027, "site_moments_μB": {"Nb": 0.79}, "with_spin_orbit": {"sizes_of_spin_moments_μB": {"Nb": 0.8}, "net_spin_moment_μB_per_formula_unit": 1.0}, "without_it_on_the_same_k_points": {"sizes_of_spin_moments_μB": {"Nb": 0.79}, "net_spin_moment_μB_per_formula_unit": 1.0}, "list_of_orders_from_another_structure_or_filling": [{"order": "spins opposed in all of the Nb–Nb pairs at 6.98 Å and 2/3 at 8.68 Å", "energy_meV_per_magnetic_atom": -91}, {"order": "spins opposed in none of the Nb–Nb pairs at 6.98 Å and 2/3 at 8.68 Å", "energy_meV_per_magnetic_atom": -85}, {"order": "parallel spins", "energy_meV_per_magnetic_atom": 0}, {"order": "spins opposed in all of the Nb–Nb pairs at 6.98 Å and none at 8.68 Å", "energy_meV_per_magnetic_atom": 25}]}, "structure": {"cell": {"a": 9.246, "b": 12.143, "c": 7.682, "beta": 95.88}, "sites": [["Cs", "2a", 0, 0, 0], ["Rb", "2b", 0, 0.7514, 0.5], ["Nb", "2b", 0, 0.3298, 0.5], ["I", "4c", 0.1676, 0.4931, 0.6805], ["I", "4c", 0.1757, 0.1702, 0.684], ["I", "4c", 0.1789, 0.3261, 0.2215]], "relaxed_in": "r²SCAN+rVV10", "starting_structure": "a calculated one from the Alexandria database"}, "ground_state": {"method": "r²SCAN+rVV10", "program": "dft", "energy_above_hull_meV_per_atom": 111}, "notes_on_the_results": {"notes": ["By their coarse meshes of k-points, the list's energies can be several meV off.", "The crystal's relaxation began in space group P312 with 9 atoms in the primitive cell, and didn't keep that symmetry.", "The magnetic order is undecided, since the lowest states are too close to rank with confidence. One of them has opposed spins and no net moment, and the values are for another.", "This is the lowest state found from seven collinear starts. The list's distances and energies, per Nb, are from rougher runs with fewer k-points, on the structure to which parallel spins first relaxed. With the two compared states relaxed and with the full k-points, the best other state lies within 0.1 meV per Nb of it. The list leaves out the state without moments, which lies at +280. In the list, the states at 0 and +25 are metals.", "Parallel spins gain 126 meV per Nb on leaving the crystal's symmetry, under which the electrons share a degenerate level's orbitals equally. That comes from filling some of those orbitals rather than others, together with the distortion, and mostly from the filling if the atoms hardly move.", "The list is from before parallel spins gained 126 meV per Nb, so its differences hold much of that gain, and aren't couplings of the spins."]}}